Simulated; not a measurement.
{"formula": "Na2MnNp2S6", "space_group": "C2/m", "property": "effective masses", "method": {"name": "r²SCAN without spin–orbit coupling or phonons, as the bare bands' conductivity masses, averaged over each edge's carriers at 300 K", "program": "The DFT code and BoltzTraP2 26.3.1"}, "notes": ["A carrier's mass is the harmonic mean over directions.", "The distance to the next band is the least at one k-point, among the states within 0.1 eV of the edge.", "The masses are averaged over magnetic domains.", "The moments are held in their order, which a real crystal may have lost at 300 K. Another order, even of nearly the same energy, can halve or double a heavy mass.", "Values are capped at 50 mₑ. A heavier mass is only rough, and the interpolation's noise can make it far too light.", "In reality an actinide's 5f bands are much changed by spin–orbit coupling and by correlation, which are left out, so the figures for any edge that is made of them are only a rough guide.", "The remaining notes are on the crystal's structure and ground state.", "A partly filled 5f shell has several states in r²SCAN, and a calculation can end in one that is up to 0.1 eV per atom above the lowest, with another gap and another ranking of the magnetic orders.", "The ground state's moments on neptunium are the spins alone, without the orbital moments that spin–orbit coupling brings. The real moments on neptunium, and their order, may be quite different, or they may vanish.", "r²SCAN puts the filled 5f levels of neptunium too high and the empty ones too low, so the real gap may be much wider than r²SCAN's.", "r²SCAN can choose the wrong magnetic order, or give one to a crystal that really has none."], "caution": "Some of these results are doubtful; see the notes after them.", "values": {"electron_mass_mₑ": 30, "electron_masses_by_direction_mₑ": {"at 2° from a": 18, "along b": 24, "at 2° from the normal to the ab plane": "over 50"}, "electron_density_of_states_mass_mₑ": 15, "effective_density_of_conduction_states_at_300_K_per_cm3": 1.4e+21, "distance_to_the_next_conduction_band_of_its_spin_eV": 0.01, "hole_mass_mₑ": 15, "hole_masses_by_direction_mₑ": {"along b": 9.3, "at 12° from [101]": 21, "at 10° from [10−1]": 24}, "hole_density_of_states_mass_mₑ": 8.6, "effective_density_of_valence_states_at_300_K_per_cm3": 6.3e+20, "distance_to_the_next_valence_band_of_its_spin_eV": 0.23}, "structure": {"cell": {"a": 6.758, "b": 11.804, "c": 7.004, "beta": 108.09}, "sites": [["Na", "4g", 0, 0.1639, 0], ["Mn", "2c", 0, 0, 0.5], ["Np", "4h", 0, 0.335, 0.5], ["S", "4i", 0.2467, 0, 0.2857], ["S", "8j", 0.2361, 0.169, 0.7203]], "relaxed_in": "r²SCAN", "starting_structure": "a calculated one from the Alexandria database"}, "ground_state": {"method": "r²SCAN", "program": "dft", "energy_above_hull_meV_per_atom": 41, "magnetic_order": "antiferromagnetic"}, "notes_on_the_results": {"notes": ["Electrons: 18.5 mₑ at 2° from a, 24.4 along b and 210 at 2° from the normal to the ab plane, with a harmonic mean of 30.0. Their density-of-states mass, with all bands and valleys, is 14.8 mₑ. At the edge's own wavevector, the next band of its spin lies 0.04 eV higher. Among the states within 0.1 eV of the edge, that vertical distance falls to about 0.01 eV.", "The gap of these bands, 0.90 eV, is well under HSE06's, 2.06, so their edges may be other states than the real ones, or have other shapes.", "The magnetic cell is twice as large as the crystal's primitive cell. That folds the bands, so the next band can be the same one, brought from another wavevector."], "on_the_method": {"known_error": "We have no test on magnets or on bands as narrow as its electrons' and holes', whose masses depend strongly on the functional, and whose real carriers often hop as small polarons."}}, "run_times": {"this_property": ["r²SCAN single point with band energies, 4 runs (22 atoms, 90 k-points, spin-polarised): from 11 min to 33 min (both of those: bands at 320 k-points) on 16 vCPUs, summing to 73 min.", "BoltzTraP2, band interpolation and Boltzmann transport (22 atoms, 20 bands, 249 irreducible k-points): 5 s on 4 vCPUs (AMD EPYC).", "Together these used 20 vCPU-hours."]}}